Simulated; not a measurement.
{"formula": "Ho2S3", "space_group": "P2_1/m", "property": "band gap under pressure", "method": {"name": "r²SCAN, from cells of slightly less and more volume with the shape and atoms relaxed, at 0 K", "program": "our DFT code", "known_error": "In our tests of r²SCAN on nine mostly stiff crystals without moments, the gap's dE/d ln V was on average 1.0 eV from the measured one and its dE/dP 7 meV per GPa, though a soft crystal's error per GPa can be many times that; none of those tests used our PAW files with 4f in the core."}, "notes": ["With 4f held in the core, the band edges are those of the other electrons, and the real crystal may have a 4f level between them.", "The remaining notes are on the crystal's structure and ground state.", "Ho is calculated as trivalent, with its 4f electrons held in the core, so their moment and levels are left out. Its PAW file is pslibrary's, regenerated with an added f projector that was set by agreement with VASP.", "The gap in r²SCAN is typically 20 to 30% too narrow, by our tests."], "caution": "The crystal's structure or ground state is in some doubt; see the notes after the results.", "structure": {"cell": {"a": 10.125, "b": 3.997, "c": 17.544, "beta": 98.63}, "sites": [["Ho", "2e", 0.0133, 0.25, 0.1009], ["Ho", "2e", 0.3112, 0.25, 0.4798], ["Ho", "2e", 0.3124, 0.25, 0.7794], ["Ho", "2e", 0.3757, 0.25, 0.0699], ["Ho", "2e", 0.67, 0.25, 0.7184], ["Ho", "2e", 0.9513, 0.25, 0.3852], ["S", "2e", 0.1325, 0.25, 0.9687], ["S", "2e", 0.1814, 0.25, 0.3185], ["S", "2e", 0.231, 0.25, 0.6272], ["S", "2e", 0.4479, 0.25, 0.9247], ["S", "2e", 0.4929, 0.25, 0.2321], ["S", "2e", 0.5488, 0.25, 0.5758], ["S", "2e", 0.7896, 0.25, 0.8686], ["S", "2e", 0.8623, 0.25, 0.2177], ["S", "2e", 0.8845, 0.25, 0.5326]], "relaxed_in": "r²SCAN", "starting_structure": "a calculated one from the Materials Project"}, "values": {"gap_slope_with_pressure_meV_per_GPa": -38.6, "gap_slope_with_log_volume_eV": 2.86, "least_direct_gap_slope_with_log_volume_eV": 2.86, "hydrostatic_bulk_modulus_GPa": 74.1}, "ground_state": {"method": "r²SCAN", "program": "our DFT code", "energy_above_hull_meV_per_atom": 8, "band_gap_eV": 1.8, "magnetic_order_without_4f_moments": "none"}, "notes_on_the_results": {"notes": ["With 2% less and more volume (steps of 0.02 in ln V), and the shape and atoms relaxed, the pressure changes by +1.55 and −1.42 GPa, which is a bulk modulus of 74.1 GPa. Each 1% of volume changes a by 0.25%, b by 0.36% and c by 0.38%, and the angles too.", "The r²SCAN gap changes by −56 meV when squeezed and by +58 meV when stretched, so dE/d ln V is 2.86 eV and dE/dP is −38.6 meV per GPa.", "The gap stays direct, so the least direct gap has nearly the same slope.", "The remaining notes are on the crystal's structure and ground state.", "The crystal lies 8 meV per atom above another structure of this formula, one built by analogy with a form of Tm₂S₃, in space group Ia-3."]}, "run_times": {"this_property": ["Our DFT code, r²SCAN relaxation in a fixed cell, 7 runs (30 atoms, 60 k-points): from 36 s (3 steps) to 65 s (5 steps) on 16 vCPUs (AMD EPYC), summing to 5.8 min.", "Our DFT code, r²SCAN single point with band energies, 3 runs (30 atoms, 16 k-points, bands at 42 k-points): 20 to 25 s each on 16 vCPUs (AMD EPYC), summing to 65 s.", "Together these used 1.8 vCPU-hours."]}}